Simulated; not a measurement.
{"formula": "SmFeSi", "space_group": "P4/nmm", "property": "magnetic moments under pressure", "method": {"name": "r²SCAN, from cells of slightly less and more volume with the shape and atoms relaxed, at 0 K", "program": "our DFT code", "known_error": "In our tests of r²SCAN on three strongly magnetic metals, the net moment's fall with pressure was within 12% of the measured one in two of them, but three times too small in YFe₂, and in 29 crystals whose d ln m/d ln V was 1 or more, another meta-GGA found no magnetic order in half, and typically differed by a factor of two in the rest; none of those tests used our PAW files with 4f in the core."}, "notes": ["The remaining notes are on the crystal's structure and ground state.", "Sm is calculated as trivalent, with its 4f electrons held in the core, so their moment and levels are left out. Its PAW file is pslibrary's, regenerated with an added f projector that was set by agreement with VASP.", "r²SCAN puts the magnetic metals Cr, Fe and Co too low in energy beside many of their compounds, so one that has been made can seem unstable, most of all where that element is among its competing phases.", "r²SCAN can give a metal moments that are too large, or that the real one lacks, and can choose the wrong order."], "caution": "The crystal's structure or ground state is in some doubt; see the notes after the results.", "structure": {"origin_choice": 2, "cell": {"a": 4.124, "c": 6.71}, "sites": [["Sm", "2c", 0.25, 0.25, 0.3228], ["Fe", "2a", 0.75, 0.25, 0], ["Si", "2c", 0.25, 0.25, 0.8117]], "relaxed_in": "r²SCAN", "starting_structure": "a calculated one from the Materials Project"}, "values": {"log_moment_slope_with_log_volume": 0.84, "hydrostatic_bulk_modulus_GPa": 85.2}, "ground_state": {"method": "r²SCAN", "program": "our DFT code", "energy_above_hull_meV_per_atom": 62, "magnetic_order_without_4f_moments": "antiferromagnetic"}, "notes_on_the_results": {"notes": ["With 2% less and more volume (steps of 0.02 in ln V), and the shape and atoms relaxed, in the same magnetic order, the pressure changes by +1.77 and −1.63 GPa, which is a bulk modulus of 85.2 GPa. Each 1% of volume changes a by 0.30% and c by 0.39%.", "The integral of the spin density's size, which is 0.99 μB per atom, changes by −1.75% when squeezed and by +1.63% when stretched, so d ln m/d ln V is 0.84.", "The remaining notes are on the crystal's structure and ground state.", "In its magnetic order, a distortion strains the crystal by up to 0.7%, which is averaged out in the structure that is given."]}, "run_times": {"this_property": ["Our DFT code, r²SCAN relaxation in a fixed cell, 8 runs (12 atoms, 360 k-points, spin-polarised): from 34 s (2 steps) to 95 s (4 steps) on 16 vCPUs (AMD EPYC), summing to 7.8 min."]}}